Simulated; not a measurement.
{"formula": "RuRhInSn", "space_group": "Pmmm", "property": "electric field gradients and quadrupole couplings", "method": {"name": "r²SCAN", "program": "dft", "known_error": "In our tests on 74 crystals, 83 quadrupole couplings of various elements lay typically 10% from the measured ones, and within 25% four times in five, though small ones can be far off."}, "notes": ["The gradients are for atoms at rest. Vzz is the tensor's principal value of largest size. A coupling is the size of eQVzz/h, for the isotope's tabulated quadrupole moment Q (Stone, IAEA, INDC(NDS)-0833, 2021).", "Spin–orbit coupling is left out, which can move the gradients at and beside In and Sn. In our tests it moved some heavy elements' by next to nothing, and Bi's in Bi₂Se₃ by over half."], "caution": "Some of these results are doubtful; see the notes after them.", "structure": {"cell": {"a": 3.241, "b": 4.485, "c": 4.537}, "sites": [["Ru", "1a", 0, 0, 0], ["Rh", "1g", 0, 0.5, 0.5], ["In", "1d", 0.5, 0, 0.5], ["Sn", "1f", 0.5, 0.5, 0]], "relaxed_in": "r²SCAN", "starting_structure": "a calculated one from the Alexandria database"}, "values": {"sites": {"Ru": {"Vzz_1e21_V_per_m2": -2.61, "asymmetry": 0.82, "isotope": "101Ru", "quadrupole_coupling_size_MHz": 29.0, "highest_NQR_line_MHz": 7.9}, "Rh": {"Vzz_1e21_V_per_m2": 1.55, "asymmetry": 0.58}, "In": {"Vzz_1e21_V_per_m2": 3.48, "asymmetry": 0.9, "Vzz_axis": "along b", "isotope": "115In", "quadrupole_coupling_size_MHz": 65.0, "highest_NQR_line_MHz": 10.1}, "Sn": {"Vzz_1e21_V_per_m2": -5.53, "asymmetry": 0.45}}}, "ground_state": {"method": "r²SCAN", "program": "dft", "energy_above_hull_meV_per_atom": 84, "magnetic_order": "none"}, "notes_on_the_results": {"notes": ["By Löwdin's projections, In's p orbital along the axis of Vzz holds 0.69 electrons, and the two across it 0.72 each on average. These counts move charge from anions to cations, so they compare only between sites with like neighbours, and to about 0.03 electron. In our tests an imbalance of under 0.2 electron followed the gradient poorly.", "At Ru, Rh and Sn, a coarser mesh of k-points may change the gradient by up to a quarter, or by 0.04 × 10²¹ V/m² where it is small.", "Where the asymmetry is near 1, Vzz's sign and axis say little."]}, "run_times": {"this_property": ["r²SCAN single point with electric field gradients, 2 runs (4 atoms): 12 s (5,746 k-points) and 23 s (15,300 k-points) on 16 vCPUs (AMD EPYC).", "r²SCAN single point (4 atoms, 3,146 k-points): 53 s on 4 vCPUs (AMD EPYC).", "Together these used 13 vCPU-minutes."]}}